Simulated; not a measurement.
{"formula": "MgNiSi2", "space_group": "P2_1/m", "property": "phonon-limited electrical resistivity", "method": {"name": "Harmonic phonons and their coupling to the electrons by linear response in r²SCAN, without spin–orbit coupling, and then the Boltzmann equation, whose result our own script scales to the converged plasma energy", "program": "dft", "known_error": "In our tests it gave 0.35 to 1.6 times the measured resistivities of 37 compounds, and typically 0.85 times."}, "notes": ["The mesh of phonons stands for a supercell 11 Å wide. The electrons' smearing of 0.4 eV, with which the phonons were calculated, can hide a weak charge-density wave. For the sums over the Fermi surface, the phonons and their coupling were interpolated onto a much denser mesh.", "The resistivity that is given without an axis is the inverse of the conductivity's mean over directions, the mean free path is a mean too, and the plasma energy a root mean square.", "In our tests on 20 superconductors, λ in r²SCAN was typically 1.5 times the value inferred from experiment."], "caution": "Some of these results are doubtful; see the notes after them.", "values": {"resistivity_300K_microohm_cm": 13, "principal_resistivity_300K_microohm_cm": [8.8, 9.9, 40], "directions_of_principal_resistivity": ["along b", "at 3° to a", "at 5° to c"], "resistivity_rise_300K_percent_per_K": 0.39, "resistivity_77K_microohm_cm": 1.5, "resistivity_of_8nm_wire_along_best_of_three_axes_300K_microohm_cm": 18, "current_weighted_mean_free_path_300K_nm": 12, "drude_lifetime_300K_fs": 13, "electronic_thermal_conductivity_by_wiedemann_franz_300K_W_per_m_K": 58, "plasma_energy_eV": 5.4, "principal_plasma_energy_eV": [3.0, 6.2, 6.4], "directions_of_principal_plasma_energy": ["at 5° to c", "along b", "at 3° to a"], "root_mean_square_fermi_speed_1e6_m_per_s": 0.77, "states_of_both_spins_at_fermi_level_per_eV_per_atom": 0.28, "electron_phonon_coupling_lambda": 0.34, "transport_electron_phonon_coupling": 0.36, "phonon_energy_below_which_half_of_the_transport_coupling_lies_meV": 21, "phonon_energy_below_which_half_of_the_resistivity_at_77K_lies_meV": 16}, "structure": {"cell": {"a": 3.695, "b": 3.645, "c": 8.851, "beta": 98.38}, "sites": [["Mg", "2e", 0.1423, 0.25, 0.2223], ["Ni", "2e", 0.3086, 0.25, 0.6645], ["Si", "2e", 0.4212, 0.25, 0.9217], ["Si", "2e", 0.7498, 0.25, 0.4999]], "relaxed_in": "r²SCAN", "starting_structure": "a calculated one from the Alexandria database"}, "ground_state": {"method": "r²SCAN", "program": "dft", "energy_above_hull_meV_per_atom": 35, "magnetic_order": "none"}, "notes_on_the_results": {"notes": ["In μΩ cm, the resistivity is 1207 times the transport coupling, λ_tr, over the square of the plasma energy in eV, times 0.91 for how fully 300 K excites the phonons, and times 0.94 for the rest: the current favours the states that scatter least, and the bands change within kT of the Fermi level. The rise with temperature and the value at 77 K are by Ziman's formula, which at 77 K lay 10 to 80% above the full Boltzmann equation in our tests.", "The wire is a square one along b, the best of three directions at right angles, whose walls scatter every electron diffusely. Wires in other directions may differ: in our two tests on cubic metals, they gave up to 7% more in NiAl, and about twice as much in ReO₃.", "The mean free path isn't scaled to the converged plasma energy, and its convergence with the mesh for the Fermi surface wasn't checked. With an eighth of the points on the mesh for the Fermi surface, the resistivity comes out within 1%, and the wire's differs by under 1%. The full mesh's density of states is within 3% of the converged one. The phonons' own mesh wasn't refined. At q = (0, 0, 0.5), q = (0, 0.5, 0.5), q = (0.5, 0, 0), q = (0.5, 0, −0.5), q = (0.5, 0.5, 0) and q = (0.5, 0.5, −0.5) in the reciprocal axes of the cell that is given, where a distortion would double the primitive cell, the phonons are merely interpolated, so an instability there could be missed."]}, "run_times": {"this_property": ["r²SCAN single point, 2 runs (8 atoms): 5 s (80 k-points) and 31 s (792 k-points) on 4 vCPUs (Intel Xeon).", "r²SCAN relaxation (8 atoms, 320 k-points, 2 steps): 15 s on 4 vCPUs (Intel Xeon 6975P-C).", "r²SCAN DFPT electron–phonon coupling with its ground state, Boltzmann resistivity and Eliashberg equations (8 atoms, 324 k-points, 12-point q-mesh, 6,144-point fine k- and q-mesh): 53 min on 60 vCPUs (Intel Xeon).", "Together these used 53 vCPU-hours."]}}